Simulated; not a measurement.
{"formula": "La2Ti2O7", "space_group": "P2_1", "property": "doping limits", "method": {"name": "r²SCAN supercells of the charged native defects, at one k-point, corrected for their size, and set against HSE06's band edges, with the energies of some that come near setting a limit from a larger supercell of 176 atoms", "program": "VASP 6.6.1, with our DFT code for the band edges and the permittivity, and pydefect 0.10.1 for the correction", "known_error": "Where two crystals' limits differed by 0.75 eV or more, the one with the lower value had reached the higher measured carrier density in 26 of 26 p-type pairs, mostly against three oxides, and 36 of 47 n-type ones, and in wide gaps the limits can be too hopeful by 0.7 eV or more."}, "notes": ["A limit is the Fermi level at which the first of these native defects costs nothing, and says nothing of whether a dopant dissolves or is shallow.", "Aligned by the mean electrostatic potential, HSE06's valence-band top lies 0.69 eV below r²SCAN's, and its conduction-band bottom 0.50 eV above r²SCAN's, whose gap is 3.30 eV with the supercell's settings. HSE06 can make a gap this wide too narrow, and both limits too hopeful. In our tests the limits were up to 0.7 eV too hopeful in main-group oxides and nitrides, and the gaps fell shortest in salts, while those of titanates and a tantalate were about right. The chemical potentials are bounded by the crystal's competing phases, calculated in our DFT code with r²SCAN at 0 K, and by O₂ at 1000 K and 1 bar, with free energies from CODATA and the NIST-JANAF tables. Any lower form of its own formula is ignored.", "The remaining notes are on the crystal's structure and ground state.", "In a wide-gap oxide of Ti, V, Nb, Ta, Mo or W, the gap in r²SCAN is typically 0 to 15% below the measured edge of absorption, by our tests."], "caution": "Some of these results are doubtful; see the notes after them.", "structure": {"cell": {"a": 7.784, "b": 5.564, "c": 13.078, "beta": 98.57}, "sites": [["La", "2a", 0.1474, 0, 0.0819], ["La", "2a", 0.2267, 0.5906, 0.4026], ["La", "2a", 0.2792, 0.0963, 0.6148], ["La", "2a", 0.3505, 0.5429, 0.8894], ["Ti", "2a", 0.0318, 0.5845, 0.6193], ["Ti", "2a", 0.0775, 0.0533, 0.8225], ["Ti", "2a", 0.4168, 0.5491, 0.1741], ["Ti", "2a", 0.4726, 0.0858, 0.379], ["O", "2a", 0.0334, 0.3308, 0.5178], ["O", "2a", 0.0297, 0.8959, 0.686], ["O", "2a", 0.0864, 0.7929, 0.9076], ["O", "2a", 0.1033, 0.3861, 0.7266], ["O", "2a", 0.1216, 0.2734, 0.9303], ["O", "2a", 0.1741, 0.6319, 0.1952], ["O", "2a", 0.2233, 0.0508, 0.3924], ["O", "2a", 0.2733, 0.6612, 0.5932], ["O", "2a", 0.3274, 0.0217, 0.8084], ["O", "2a", 0.3834, 0.2782, 0.1028], ["O", "2a", 0.4033, 0.7633, 0.0611], ["O", "2a", 0.4381, 0.4001, 0.3154], ["O", "2a", 0.476, 0.3302, 0.5197], ["O", "2a", 0.4897, 0.8919, 0.2704]], "relaxed_in": "r²SCAN", "starting_structure": "a measured one from the Crystallography Open Database"}, "values": {"host_band_gap_eV": 4.48, "p_type_limit_above_valence_band_eV": 1.65, "n_type_limit_below_conduction_band_eV": -0.15, "growth_for_these_limits": "the best for each doping", "are_only_lower_bounds": true}, "ground_state": {"method": "r²SCAN", "program": "our DFT code", "energy_above_hull_meV_per_atom": 0, "magnetic_order": "none"}, "notes_on_the_results": {"notes": ["The limits are from vacancies of La, Ti and O; interstitial La, Ti and O; the antisites O on La, O on Ti, La on O, Ti on O, Ti on La and La on Ti. Of the sites of La, Ti and O, only three each were calculated. Net charges are in brackets, with any spin. With its electrons paired, each is taken at its usual charges, or, if it has none, at growing charges of both signs, up to one that is too great for it, and beyond 4 only as far as its ions' full charges lead. Unpaired electrons are tried where one of those states has a level for them. A listed state needn't be the defect's stable one anywhere in the gap, and at a high charge may include carriers that the host traps beside it. The supercell has 88 atoms, and its images lie 9.6 Å apart. There, at one mean-value k-point, away from Γ, VASP relaxed 225 defect structures with PBEsol, and then, with r²SCAN, each defect's best at each charge that it held. A relaxation stops, often at its first step in the second functional, once it is predicted to gain under 4 meV more in the first or 8 meV in the second, and that gain is counted. One that runs out of steps may have up to 50 meV left. The size correction (after Kumagai and Oba) uses a static permittivity of 39 to 93 by axis.", "With r²SCAN, VASP also relaxed the defects that come within 0.2 eV of setting a limit in a larger supercell, of 176 atoms whose images lie 13.6 Å apart, and corrected them likewise. That changed their energies by +0.44 eV for Ti on O (6+), +0.07 eV for interstitial Ti (4+), +0.04 eV for the La vacancy (3−) and +0.24 eV for the Ti vacancy (4−). The results include those changes, while the structures and the other defects' energies are the first cell's. The first cell alone gave a p-type limit of 1.68 eV and an n-type limit of −0.11 eV. In our tests, doubling the cell once more moved such defects' pinning levels by 0.03 eV on average, either way, and by 0.16 at most.", "p-type limit: 1.65 eV, counted from the valence-band top into the gap. With the Fermi level there, interstitial Ti (4+) costs nothing. This is in the growth that favours p-type doping most, with chemical potentials, counted from the elements at 0 K, of −7.76 eV for La, −8.41 eV for Ti and −1.10 eV for O, in equilibrium with O₂ gas at 1000 K and 1 bar and solid La₂TiO₅ from the Materials Project.", "In that growth, with the Fermi level at the valence-band top, the formation energies, in the order in which the donors would pin it, are −6.59 eV for interstitial Ti (4+), −9.66 eV for Ti on O (6+), −2.64 eV for the O vacancy (2+), −6.42 eV for Ti on O (5+, spin 1/2), −5.28 eV for La on O (5+), −2.98 eV for interstitial Ti (3+, spin 1/2), −2.86 eV for interstitial La (3+), −2.45 eV for Ti on O (4+), −1.68 eV for La on O (4+, spin 1/2), 1.89 eV for Ti on O (3+, spin 1/2), 0.72 eV for Ti on La (+), 3.41 eV for La on O (3+), 4.21 eV for O on La (3+, spin 1), 6.97 eV for Ti on O (2+), 7.07 eV for O on Ti (2+), 5.91 eV for O on Ti (+, spin 1/2) and 6.70 eV for O on La (+, spin 1). Where a defect costs more at a greater charge, by these energies it never takes that charge with the Fermi level in the gap. Interstitial Ti (4+) has 5 O at 1.85 to 1.99 Å, and one La atom has moved 1.3 Å away from it.", "n-type limit: −0.15 eV, counted from the conduction-band bottom into the gap, and so inside the band. Only with the Fermi level there would the La vacancy (3−) and the Ti vacancy (4−) cost nothing. In a gap this wide, the error in that edge leaves it open whether n-type doping is hindered. This is in the growth that favours n-type doping most, with chemical potentials, counted from the elements at 0 K, of −2.86 eV for La, −1.50 eV for Ti and −4.47 eV for O, in equilibrium with solid La₅Ti₅O₁₇.", "In that growth, with the Fermi level at the conduction-band bottom, the formation energies, in the order in which the acceptors would pin it, are 0.46 eV for the La vacancy (3−), 0.61 eV for the Ti vacancy (4−), 1.85 eV for O on La (5−), 2.64 eV for O on Ti (6−), 1.19 eV for interstitial O (2−), 4.33 eV for O on Ti (5−, spin 1/2), 4.51 eV for O on La (4−, spin 1/2), 3.50 eV for the Ti vacancy (3−, spin 1/2), 1.28 eV for La on Ti (−), 5.29 eV for O on Ti (4−), 6.32 eV for O on La (3−), 7.84 eV for O on Ti (3−, spin 1/2), 3.81 eV for interstitial O (−, spin 1/2), 8.73 eV for O on La (2−, spin 1/2), 10.93 eV for O on Ti (2−), 11.83 eV for O on La (−) and 13.75 eV for O on Ti (−, spin 1/2). Around the La vacancy (3−), its 9 nearest O (at first 2.39 to 2.76 Å away) move about 0.1 Å outwards.", "O on La (2+), O on La (4+), O on Ti (4+), O on Ti (3+) and La on O (6+) are left out, since each doesn't hold that charge here, and takes electrons from the valence band or from distant atoms. La on O (+), La on O (−), Ti on O (2−) and Ti on O (−) are left out, since each doesn't hold that charge here, and gives electrons to the conduction band or to distant atoms. Whether a defect holds a charge was tested only in PBEsol or r²SCAN, so a state that is left out might be held with the Fermi level between r²SCAN's band edge and HSE06's. The n-type limit lies beyond r²SCAN's own band edge, so such a state could pin the Fermi level sooner. One of the runs for each of Ti on O (4+), interstitial O (2−), O on La (5−) and O on Ti (4−) gave no usable energy, so a cheaper form may have been missed. A hole or an electron in a wide orbital that is made of a band's own states is taken to move with that band's edge from r²SCAN to HSE06. The formation energies above include that change, which is 0.69 eV for O on La (+, spin 1), 1.37 eV for O on Ti (2+), 0.99 eV for La on O (3+) and 0.99 eV for Ti on O (2+).", "A self-trapped electron in the perfect crystal, which isn't counted here, costs nothing with the Fermi level 0.32 eV below the conduction-band bottom, so by this method it pins the Fermi level there first."]}, "run_times": {"this_property": ["Our DFT code, r²SCAN single point (44 atoms, 18 k-points): 28 s on 4 vCPUs (Intel Xeon 6975P-C).", "Our DFT code, HSE06 single point with band energies (44 atoms, 12 k-points, bands at 7 k-points): 14 min on 16 vCPUs (AMD EPYC).", "Our DFT code, r²SCAN single point with band energies (44 atoms, 36 k-points, bands at 4 k-points): 53 s on 4 vCPUs (AMD EPYC 9R45).", "Our DFT code, r²SCAN DFPT Γ-point phonons, permittivity and Born charges with their ground state (44 atoms, 18 k-points, further k-points of its own for the field's response): 3.8 min on 16 vCPUs (AMD EPYC).", "Our DFT code, r²SCAN DFPT Γ-point phonons with their ground state (44 atoms, 72 k-points): 27 min on 16 vCPUs (AMD EPYC).", "pydefect, finite-size charge corrections, 260 runs: 2 to 4 s each on 4 vCPUs, summing to 10 min.", "Its runs, timed or not, include those on the perfect crystal, and any on an element, but not those behind its hull of competing phases."]}}